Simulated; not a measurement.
{"material": "amorphous Si₅₂Na₃₁Ti₁₇ oxide", "family": "silicate glasses and oxynitrides", "design": {"base": "Si", "second": "Ti", "second_percent": 17, "third": "Na", "third_percent": 31, "fourth": null, "fourth_percent": 0, "nitrogen": 0}, "nominal_atomic_percent": {"Na": 12.23, "O": 60.55, "Si": 20.51, "Ti": 6.71}, "method": "The learned potential PET-MAD-S 1.6 cooled 6 melts of about 98 atoms (starting temperature 3700 to 4400 K) at 80 to 96 K/ps, with its pressure corrected to DFT's, to 45% of their starting temperature, and then to 300 K in a few ps. r²SCAN+rVV10 then relaxed each glass's atoms and volume at 0 K. Springs kept the hot anions from pairing. So fast a quench leaves more disorder than a real glass has, and the composition may really crystallise or unmix. VASP then calculated the cells in r²SCAN+rVV10 at one k-point, without spin. A cell counts as relaxed if no force is over 0.15 eV/Å. A learned potential proposes how the ions follow a strain or a field, and directions in which it slides are pinned. That can leave one cell's modulus a fifth too high. The moduli are Voigt's averages, an upper bound. Neighbours are counted within 1.32 times the cation's usual distance to its three nearest anions, and their means are over the cations. The mean bond length averages each kind of bond's median. The formation energy is from the elements' crystals and molecules, whose runs had their own cutoff and k-meshes, with no correction. The electrons' responses are plain r²SCAN's. The spectrum is of independent electrons on a finer mesh, with the empty bands raised by HSE06's shift. Tauc's line is fitted where α is 30,000 to 200,000 per cm, and no gap is given where it ends well below the cells' lowest transitions. The index is at 633 nm, from ε∞ in a finite field, with that spectrum's dispersion.", "check_against_measurements": {"summary": "Against measurements on dense films and bulk glasses of oxides and oxynitrides, this method's mean error, and its root-mean-square error in a change, were: density 1% low and 5% (45 cases); Young's modulus 18% low and 21% (29 cases); index 1% high and 3% (34 cases); dielectric constant κ 3% low and 37% (76 cases); Tauc gap 13% low and 23% (31 cases, and 1 with no value). Over amorphous materials of all sorts, they were 1% high and 2% for 50 bond lengths, and 1% high and 13% for 53 coordination numbers. No formation energy or thermal conductivity was compared.", "properties": {"density": {"bar": "met", "least_change_taken_as_resolved": "12%"}, "Young's modulus": {"bar": "missed, with an error in a change of 21% (23% among films), against a bar of 11% and 64% for predicting no change", "least_change_taken_as_resolved": "26%"}, "refractive index": {"bar": "missed, with an error in a change of 4.1% among films, against a bar of 3.5% and 19% for predicting no change", "least_change_taken_as_resolved": "7%"}, "dielectric constant κ": {"bar": "missed, with an error in a change of 37% (45% among films), against a bar of 15% and 90% for predicting no change", "least_change_taken_as_resolved": "57%"}, "Tauc gap": {"bar": "missed, with an error in a change of 23%, against a bar of 9% and 39% for predicting no change", "least_change_taken_as_resolved": "26%"}, "mean bond length": {"bar": "missed, with an error in a change of 2.7% among films, against a bar of 2% and 22% for predicting no change", "least_change_taken_as_resolved": "4%"}, "mean coordination number": {"bar": "missed, with an error in a change of 13% (15% among films), against a bar of 10% and 69% for predicting no change", "least_change_taken_as_resolved": "17%"}}}, "density_g_per_cm3": {"mean": 2.551, "standard_error": 0.054, "cells": 6}, "youngs_modulus_gpa": {"mean": 54.482, "standard_error": 3.757, "cells": 6}, "refractive_index": {"mean": 1.597, "standard_error": 0.016, "cells": 4}, "static_dielectric_constant": {"mean": 6.538, "standard_error": 0.37, "cells": 4}, "tauc_gap_ev": {"mean": 4.597, "standard_error": 0.112, "cells": 4}, "mean_coordination": {"mean": 4.575, "standard_error": 0.068, "cells": 6}, "mean_bond_length_angstrom": {"mean": 1.969, "standard_error": 0.01, "cells": 6}, "formation_energy_ev_per_atom": {"mean": -2.888, "standard_error": 0.001, "cells": 6}, "reuss_lower_bound_on_youngs_modulus_gpa": 46.358, "neighbours": {"Na": {"O": {"number": 5.347, "median_distance_angstrom": 2.436}}, "O": {"Na": {"number": 1.075, "median_distance_angstrom": 2.436}, "Si": {"number": 1.358, "median_distance_angstrom": 1.63}, "Ti": {"number": 0.545, "median_distance_angstrom": 1.894}}, "Si": {"O": {"number": 4.017, "median_distance_angstrom": 1.63}}, "Ti": {"O": {"number": 4.875, "median_distance_angstrom": 1.894}}}, "spectrum": {"note": "Near and below the gap it includes the defect states that so fast a quench leaves.", "photon_energy_ev": [3.6, 4.1, 4.6, 5.1, 5.6, 6.1, 6.6, 7.1, 7.6], "epsilon_2": [0.0, 0.0, 0.005, 0.181, 0.403, 0.834, 1.273, 1.233, 1.51]}, "notes_on_the_results": {"remarks": ["HSE06's highest filled and lowest empty levels at Γ, which may be a defect's, lie 4.54, 4.73, 4.22, 4.57 eV apart in the cells. It puts the six levels on each side of the gap 1.32 eV further apart, on average, than r²SCAN does.", "Tauc's line is fitted to the cells' mean r²SCAN spectrum of independent electrons, raised by that much, where α is 30,000 to 200,000 cm⁻¹. α first reaches 10,000 cm⁻¹ at 4.90 eV and 100,000 cm⁻¹ at 5.90 eV.", "The cells' own indices are 1.620, 1.581, 1.628, 1.558, and those cells' mean density is 2.500 g/cm³."]}, "run_times": ["melt and quench on the learned potential PET-MAD-S 1.6 (with VASP's single points, to correct its pressure), 6 runs (96 to 99 atoms): 7,963 to 9,892 s each on 4 vCPUs (AMD EPYC).", "r²SCAN+rVV10 relaxation in VASP, 6 runs (96 to 99 atoms): 1,122 to 2,934 s each on 16 vCPUs (AMD EPYC).", "r²SCAN response to a field in VASP, 4 runs (99 atoms): 1,864 to 2,455 s each on 16 vCPUs (AMD EPYC).", "r²SCAN response to a field in VASP (again, by damped steps, as the Born charges had missed their sum rule), 3 runs (99 atoms): 1,581 to 2,019 s each on 16 vCPUs (AMD EPYC).", "r²SCAN+rVV10 force constants in VASP, 4 runs (99 atoms): 866 to 1,626 s each on 16 vCPUs (AMD EPYC).", "r²SCAN+rVV10 elastic constants in VASP, 6 runs (96 to 99 atoms): 1,762 to 2,289 s each on 16 vCPUs (AMD EPYC, Intel Xeon).", "HSE06 levels in VASP, 4 runs (99 atoms): 174 to 278 s each on 16 vCPUs (AMD EPYC).", "r²SCAN optical spectrum in VASP, 4 runs (99 atoms): 449 to 960 s each on 16 vCPUs (AMD EPYC, Intel Xeon)."]}